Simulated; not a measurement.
{"formula": "Y3Co2In", "space_group": "P4/mmm", "property": "relaxed structure and formation energy", "method": {"name": "r²SCAN", "program": "dft", "known_error": "On magnetic metals in our tests, it missed measured formation enthalpies by 0.08 eV per atom and volumes by 2% on average. Its competing phases and elements may have used any of our builds. Put on one zero, their energies agreed within 0.13 meV per atom in nine of ten, but about one magnetic run in fifty ended in another state."}, "notes": ["The hull is built from a list of measured and predicted phases of these elements, in the same method. Most of those were relaxed by a learned potential and then loosely by DFT, which in a few left the potential's cell as it was.", "In our tests the cohesive energies of 22 transition metals missed by 0.4 eV per atom on average, and a compound carries its elements' errors in proportion.", "The states at the Fermi level are averaged over about 0.1 eV.", "A label such as Y1 counts that element's sites, in the structure's order.", "The formation energy is relative to hcp Y (ferromagnetic in r²SCAN, unlike the real metal; the moments lower that metal by about 40 meV per Y atom), ferromagnetic fcc Co (lower in r²SCAN than its usual form) and tetragonal In.", "Our list of phases has no other structure of this formula, so none was compared.", "r²SCAN puts the magnetic metals Cr, Fe and Co too low in energy beside many of their compounds, so one that has been made can seem unstable, most of all where that element is among its competing phases. In our tests, the formation energies of CoSb, Co₂P, Zr₂Co, HfCo₂, FeGe, FeSi and Cr₃Si lay about 0.1 to 0.2 eV per atom above measured ones, but those of Pt's alloys with Cr or Fe (CrPt₃, FePt, FePt₃ and Fe₃Pt) lay about as far below.", "r²SCAN can give a metal moments that are too large, or that the real one lacks, and can choose the wrong order."], "values": {"formation_energy_eV_per_atom": -0.296, "energy_above_hull_meV_per_atom": 36, "cohesive_energy_eV_per_atom": 4.33, "band_gap_eV": 0.0, "states_at_fermi_level_per_eV_per_atom": 0.44, "unenhanced_sommerfeld_coefficient_mJ_per_K2_per_mol_of_atoms": 1.05, "density_g_per_cm3": 6.28, "volume_Å3_per_atom": 22.0, "magnetic_order": "ferromagnetic", "kind_of_order_is_decided_in_this_method": true, "net_moment_μB_per_formula_unit": 1.24, "dimensions_of_bonding": 3, "is_polar": false, "nearest_neighbours_Å": {"Y–Co": 2.92, "Y–In": 3.27}, "neighbours": {"Y1": "8 Co at 3.01 Å and 6 Y (2 at 3.33 and 4 at 3.46 Å)", "Y2": "4 Co at 2.92 Å, 4 In at 3.27 Å and 5 Y (1 at 3.33 and 4 at 3.46 Å)", "Co": "8 Y (4 at 2.92 and 4 at 3.01 Å) [cube]", "In": "8 Y at 3.27 Å and 4 In at 3.46 Å"}, "shortest_distances_of_other_pairs_Å": {"Co–Co": 3.46, "Co–In": 3.75}, "lowest_mixture_of_other_formulas": [{"formula": "Y8CoIn3", "space_group": "P6_3mc", "share_of_atoms": 0.48, "formation_energy_eV_per_atom": -0.428, "structure_is_from": "the Materials Project"}, {"formula": "Y3Co8", "space_group": "Im-3m", "share_of_atoms": 0.403, "formation_energy_eV_per_atom": -0.14, "structure_is_by_analogy": true}, {"formula": "Y3In2", "space_group": "I4/mcm", "share_of_atoms": 0.117, "formation_energy_eV_per_atom": -0.592, "structure_is_by_analogy": true}], "energy_above_that_mixture_meV_per_atom": 36}, "structure": {"cell": {"a": 3.465, "c": 10.997}, "sites": [["Y", "1a", 0, 0, 0], ["Y", "2g", 0, 0, 0.3025], ["Co", "2h", 0.5, 0.5, 0.1587], ["In", "1d", 0.5, 0.5, 0.5]], "relaxed_in": "r²SCAN", "before_relaxation": {"source": "a guess, made by putting other elements into a known structure and scaling its cell", "space_group": "P4/mmm", "cell": {"a": 3.289, "c": 11.935}, "sites": [["Y", "1a", 0, 0, 0], ["Y", "2g", 0, 0, 0.2923], ["Co", "2h", 0.5, 0.5, 0.1499], ["In", "1d", 0.5, 0.5, 0.5]]}}, "notes_on_the_results": {"notes": ["DFT reaches this structure both by itself and after a learned potential has taken the relaxation's first steps. No distortion of lower symmetry was looked for, except any that an order of spins or orbitals brings, so the crystal may be unstable against one."]}, "run_times": {"relaxation_and_ground_state": ["The learned potential PET-OMat, first guess at the structure, which DFT may not use (6 atoms): 9 s on 4 vCPUs (Intel Xeon).", "r²SCAN single point, 22 runs: from 6 s (6 atoms, 256 k-points, light settings) to 23 s (6 atoms, 784 k-points, spin-polarised) on 4 vCPUs (AMD EPYC), summing to 5.5 min.", "r²SCAN single point, 2 runs (spin-polarised): 15 s (12 atoms, 392 k-points) and 22 s (24 atoms, 64 k-points, light settings) on 16 vCPUs (AMD EPYC).", "r²SCAN relaxation, 4 runs (spin-polarised): from 13 s (6 atoms, 288 k-points, 6 steps) to 18 s (6 atoms, 726 k-points, 4 steps) on 16 vCPUs (AMD EPYC), summing to 58 s.", "r²SCAN relaxation, 2 runs (6 atoms, 128 k-points, spin-polarised): 13 s (2 steps) and 16 s (6 steps) on 4 vCPUs (AMD EPYC).", "r²SCAN single point with band energies (6 atoms, 784 k-points, bands at 175 k-points, spin-polarised): 14 s on 16 vCPUs (AMD EPYC).", "Together these used 54 vCPU-minutes."]}}